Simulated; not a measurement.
{"formula": "TlCuPaTe3", "space_group": "Cmcm", "property": "effective masses", "method": {"name": "r²SCAN+rVV10 without spin–orbit coupling or phonons, as the bare bands' conductivity masses, averaged over each edge's carriers at 300 K", "program": "The DFT code and BoltzTraP2 26.3.1"}, "notes": ["A carrier's mass is the harmonic mean over directions.", "The distance to the next band is the least at one k-point, among the states within 0.1 eV of the edge.", "The masses are averaged over magnetic domains.", "Spin–orbit coupling splits a degenerate valence top, and can make the holes' density-of-states mass lighter.", "The moments are held in their order, which a real crystal may have lost at 300 K. Another order, even of nearly the same energy, can halve or double a heavy mass.", "Values are capped at 50 mₑ. A heavier mass is only rough, and the interpolation's noise can make it far too light.", "In reality an actinide's 5f bands are much changed by spin–orbit coupling and by correlation, which are left out, so the figures for any edge that is made of them are only a rough guide.", "The remaining notes are on the crystal's structure and ground state.", "Few compounds of Pa have been made, so a missing competing phase is likelier than usual.", "A partly filled 5f shell has several states in r²SCAN, and a calculation can end in one that is up to 0.1 eV per atom above the lowest, with another gap and another ranking of the magnetic orders.", "With moments on an open 5f shell, the gap in r²SCAN+rVV10 was typically one to two thirds of HSE06's in our tests, both without spin–orbit coupling, which may narrow them.", "With spin–orbit coupling a gap in r²SCAN+rVV10 is usually too narrow, so it needn't be nearer the real one than the gap without.", "r²SCAN+rVV10 can choose the wrong magnetic order, or give one to a crystal that really has none."], "caution": "Some of these results are doubtful; see the notes after them.", "structure": {"cell": {"a": 4.325, "b": 15.165, "c": 11.381}, "sites": [["Tl", "4c", 0, 0.2483, 0.25], ["Cu", "4c", 0, 0.532, 0.25], ["Pa", "4a", 0, 0, 0], ["Te", "4c", 0, 0.9281, 0.25], ["Te", "8f", 0, 0.3636, 0.5657]], "relaxed_in": "r²SCAN+rVV10", "starting_structure": "a calculated one from the Open Quantum Materials Database"}, "values": {"electron_mass_mₑ": 4.7, "electron_masses_by_direction_mₑ": {"along a": 2.3, "along b": 7.8, "along c": 14}, "electron_density_of_states_mass_mₑ": 7.8, "effective_density_of_conduction_states_at_300_K_per_cm3": 5.5e+20, "distance_to_the_next_conduction_band_of_its_spin_eV": 0.0, "hole_mass_mₑ": "over 50", "hole_masses_by_direction_mₑ": {"along a": 47, "along c": "over 50", "along b": "over 50"}, "hole_density_of_states_mass_mₑ": 25, "effective_density_of_valence_states_at_300_K_per_cm3": 3.2e+21, "distance_to_the_next_valence_band_of_its_spin_eV": 0.0}, "ground_state": {"method": "r²SCAN+rVV10", "program": "dft", "energy_above_hull_meV_per_atom": 0, "magnetic_order": "antiferromagnetic"}, "notes_on_the_results": {"notes": ["Holes: 46.9 mₑ along a, 160 along c and 290 along b, with a harmonic mean of 97. Their density-of-states mass, with all bands and valleys, is 25.3 mₑ. Two bands of one spin meet at the edge, to within 5 meV.", "HSE06 puts a band edge in another valley, so the masses may differ from these.", "The gap of these bands, 0.68 eV, is well under HSE06's, 1.76, so their edges may be other states than the real ones, or have other shapes.", "The magnetic cell is twice as large as the crystal's primitive cell. That folds the bands, so the next band can be the same one, brought from another wavevector.", "The remaining notes are on the crystal's structure and ground state.", "The ground state's moments on protactinium are the spins alone, without the orbital moments that spin–orbit coupling brings. The real moments on protactinium, and their order, may be quite different, or they may vanish.", "Against the structure on which the magnetic orders were first compared, the lowest one's relaxation strains the crystal by up to 2.7%.", "The ground state's band edges weren't searched for again with spin–orbit coupling, so its gap with that may be too wide."], "on_the_method": {"known_error": "We have no test on magnets or on bands as narrow as its electrons' and holes', whose masses depend strongly on the functional, and whose real carriers often hop as small polarons."}}, "run_times": {"this_property": ["r²SCAN+rVV10 single point with band energies, 7 runs (24 atoms, 72 k-points, spin-polarised): from 1.9 min (bands at 2 k-points) to 11 min (bands at 320 k-points) on 16 vCPUs (Intel Xeon), summing to 41 min.", "BoltzTraP2, band interpolation and Boltzmann transport (24 atoms, 22 bands, 523 irreducible k-points): 22 s on 4 vCPUs (AMD EPYC).", "Together these used 11 vCPU-hours."]}}